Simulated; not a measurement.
{"formula": "Sr2CaMoN4", "space_group": "Pmn2_1", "property": "infrared spectrum", "method": {"name": "r²SCAN, from the harmonic vibrations at Γ and the Born charges", "program": "dft", "known_error": "In our tests of r²SCAN on 200 measured infrared and Raman lines of 41 crystals, half of the frequencies were within 1.6% and nine in ten within 7%, soft ones worst, but no intensity was compared with a measurement."}, "notes": ["By symmetry, the optical modes are 10A2, seen in Raman spectra alone; and 13A1 + 9B1 + 13B2, seen in both Raman and infrared spectra.", "Only a few kinds of bond are examined in naming a mode's motion, so it may also stretch others.", "The lines are at their harmonic, transverse frequencies. Stability away from Γ wasn't calculated. Intensities are areas, averaged over directions and for a mole of the formula as it's written. A relative one has the largest as 100, and is null where symmetry forbids the line. Brackets give the direction of the field that is absorbed. Only the main shares of the kinetic energy are given.", "The remaining notes are on the crystal's structure and ground state.", "The gap in r²SCAN is typically 20 to 30% too narrow, by our tests."], "caution": "Some of these results are doubtful; see the notes after them.", "values": {"infrared_active_lines": 35, "strongest_line_cm-1": 619, "its_intensity_km_per_mol": 2153, "total_intensity_km_per_mol": 8054, "highest_polar_longitudinal_frequency_cm-1": 861, "lines": [{"frequency_cm-1": 70, "symmetry": "A2", "relative_intensity": null, "raman_active": true, "kinetic_energy": "Sr 72%"}, {"frequency_cm-1": 104, "symmetry": "A2", "relative_intensity": null, "raman_active": true, "kinetic_energy": "Sr 71%"}, {"frequency_cm-1": 106, "symmetry": "B1 (∥ a)", "relative_intensity": 0, "raman_active": true, "kinetic_energy": "Sr 88%"}, {"frequency_cm-1": 115, "symmetry": "A1 (∥ c)", "relative_intensity": 0, "raman_active": true, "kinetic_energy": "Sr 66%, N 16%"}, {"frequency_cm-1": 123, "symmetry": "B2 (∥ b)", "relative_intensity": 0, "raman_active": true, "kinetic_energy": "Sr 67%, Mo 20%"}, {"frequency_cm-1": 125, "symmetry": "A1 (∥ c)", "relative_intensity": 0, "raman_active": true, "kinetic_energy": "Sr 38%, Mo 33%, Ca 15%"}, {"frequency_cm-1": 132, "symmetry": "A2", "relative_intensity": null, "raman_active": true, "kinetic_energy": "Sr 56%, Ca 34%"}, {"frequency_cm-1": 138, "symmetry": "A2", "relative_intensity": null, "raman_active": true, "kinetic_energy": "Sr 61%, Mo 22%, N 16%"}, {"frequency_cm-1": 144, "symmetry": "B1 (∥ a)", "relative_intensity": 0, "raman_active": true, "kinetic_energy": "Sr 96%"}, {"frequency_cm-1": 144, "symmetry": "B2 (∥ b)", "relative_intensity": 0, "raman_active": true, "kinetic_energy": "Mo 35%, Sr 28%, N 20%"}, {"frequency_cm-1": 164, "symmetry": "A1 (∥ c)", "relative_intensity": 11, "raman_active": true, "kinetic_energy": "Sr 51%, Mo 27%, N 15%"}, {"frequency_cm-1": 165, "symmetry": "B1 (∥ a)", "relative_intensity": 0, "raman_active": true, "kinetic_energy": "Sr 45%, Ca 28%"}, {"frequency_cm-1": 176, "symmetry": "B2 (∥ b)", "relative_intensity": 0, "raman_active": true, "kinetic_energy": "Sr 62%, N 15%"}, {"frequency_cm-1": 201, "symmetry": "B1 (∥ a)", "relative_intensity": 18, "raman_active": true, "kinetic_energy": "Ca 59%, Mo 21%, N 16%"}, {"frequency_cm-1": 204, "symmetry": "B2 (∥ b)", "relative_intensity": 0, "raman_active": true, "kinetic_energy": "Ca 64%, Sr 31%"}, {"frequency_cm-1": 206, "symmetry": "A2", "relative_intensity": null, "raman_active": true, "kinetic_energy": "Ca 49%, Sr 24%, Mo 17%"}, {"frequency_cm-1": 208, "symmetry": "A1 (∥ c)", "relative_intensity": 0, "raman_active": true, "kinetic_energy": "Sr 48%, Ca 27%, Mo 18%"}, {"frequency_cm-1": 212, "symmetry": "A1 (∥ c)", "relative_intensity": 7, "raman_active": true, "kinetic_energy": "Ca 56%, Mo 18%, Sr 17%"}, {"frequency_cm-1": 215, "symmetry": "B2 (∥ b)", "relative_intensity": 13, "raman_active": true, "kinetic_energy": "Sr 39%, Mo 34%, N 23%"}, {"frequency_cm-1": 246, "symmetry": "A1 (∥ c)", "relative_intensity": 10, "raman_active": true, "kinetic_energy": "Ca 45%, Sr 29%, N 20%"}, {"frequency_cm-1": 252, "symmetry": "B2 (∥ b)", "relative_intensity": 2, "raman_active": true, "kinetic_energy": "Ca 56%, N 19%, Sr 18%"}, {"frequency_cm-1": 286, "symmetry": "A2", "relative_intensity": null, "raman_active": true, "kinetic_energy": "N 79%", "motion": "turns MoN₄ groups"}, {"frequency_cm-1": 296, "symmetry": "B1 (∥ a)", "relative_intensity": 1, "raman_active": true, "kinetic_energy": "N 75%", "motion": "turns MoN₄ groups"}, {"frequency_cm-1": 305, "symmetry": "B2 (∥ b)", "relative_intensity": 0, "raman_active": true, "kinetic_energy": "N 66%, Ca 24%"}, {"frequency_cm-1": 305, "symmetry": "A2", "relative_intensity": null, "raman_active": true, "kinetic_energy": "N 88%", "motion": "turns MoN₄ groups"}, {"frequency_cm-1": 322, "symmetry": "B1 (∥ a)", "relative_intensity": 0, "raman_active": true, "kinetic_energy": "N 99%", "motion": "turns MoN₄ groups"}, {"frequency_cm-1": 323, "symmetry": "A1 (∥ c)", "relative_intensity": 0, "raman_active": true, "kinetic_energy": "N 74%, Ca 18%"}, {"frequency_cm-1": 379, "symmetry": "A1 (∥ c)", "relative_intensity": 6, "raman_active": true, "kinetic_energy": "N 81%, Mo 16%", "motion": "bends MoN₄ groups"}, {"frequency_cm-1": 403, "symmetry": "A1 (∥ c)", "relative_intensity": 5, "raman_active": true, "kinetic_energy": "N 91%", "motion": "bends MoN₄ groups"}, {"frequency_cm-1": 411, "symmetry": "B2 (∥ b)", "relative_intensity": 9, "raman_active": true, "kinetic_energy": "N 87%", "motion": "bends MoN₄ groups"}, {"frequency_cm-1": 414, "symmetry": "B1 (∥ a)", "relative_intensity": 3, "raman_active": true, "kinetic_energy": "N 94%", "motion": "bends MoN₄ groups"}, {"frequency_cm-1": 416, "symmetry": "A2", "relative_intensity": null, "raman_active": true, "kinetic_energy": "N 95%", "motion": "bends MoN₄ groups"}, {"frequency_cm-1": 417, "symmetry": "B2 (∥ b)", "relative_intensity": 4, "raman_active": true, "kinetic_energy": "N 84%, Mo 15%", "motion": "bends MoN₄ groups"}, {"frequency_cm-1": 497, "symmetry": "B1 (∥ a)", "relative_intensity": 9, "raman_active": true, "kinetic_energy": "N 95%", "motion": "bends MoN₄ groups"}, {"frequency_cm-1": 499, "symmetry": "A2", "relative_intensity": null, "raman_active": true, "kinetic_energy": "N 97%", "motion": "bends MoN₄ groups"}, {"frequency_cm-1": 501, "symmetry": "B2 (∥ b)", "relative_intensity": 1, "raman_active": true, "kinetic_energy": "N 92%", "motion": "bends MoN₄ groups"}, {"frequency_cm-1": 507, "symmetry": "A1 (∥ c)", "relative_intensity": 0, "raman_active": true, "kinetic_energy": "N 91%", "motion": "bends MoN₄ groups"}, {"frequency_cm-1": 619, "symmetry": "B1 (∥ a)", "relative_intensity": 100, "raman_active": true, "kinetic_energy": "N 80%, Mo 20%", "motion": "stretches Mo–N antisymmetrically"}, {"frequency_cm-1": 648, "symmetry": "A1 (∥ c)", "relative_intensity": 1, "raman_active": true, "kinetic_energy": "N 81%, Mo 19%", "motion": "stretches Mo–N antisymmetrically"}, {"frequency_cm-1": 679, "symmetry": "A2", "relative_intensity": null, "raman_active": true, "kinetic_energy": "N 82%, Mo 18%", "motion": "stretches Mo–N antisymmetrically"}, {"frequency_cm-1": 689, "symmetry": "A1 (∥ c)", "relative_intensity": 83, "raman_active": true, "kinetic_energy": "N 85%", "motion": "stretches Mo–N antisymmetrically"}, {"frequency_cm-1": 697, "symmetry": "B2 (∥ b)", "relative_intensity": 67, "raman_active": true, "kinetic_energy": "N 84%, Mo 15%", "motion": "stretches Mo–N antisymmetrically"}, {"frequency_cm-1": 725, "symmetry": "B2 (∥ b)", "relative_intensity": 14, "raman_active": true, "kinetic_energy": "N 86%", "motion": "stretches Mo–N antisymmetrically"}, {"frequency_cm-1": 851, "symmetry": "A1 (∥ c)", "relative_intensity": 5, "raman_active": true, "kinetic_energy": "N 99%", "motion": "stretches Mo–N symmetrically"}, {"frequency_cm-1": 854, "symmetry": "B2 (∥ b)", "relative_intensity": 2, "raman_active": true, "kinetic_energy": "N 98%", "motion": "stretches Mo–N symmetrically"}]}, "structure": {"cell": {"a": 7.679, "b": 6.891, "c": 5.567}, "sites": [["Sr", "4b", 0.2437, 0.1753, 0], ["Ca", "2a", 0, 0.3581, 0.4923], ["Mo", "2a", 0, 0.6703, 0.9641], ["N", "2a", 0, 0.411, 0.0662], ["N", "2a", 0, 0.6623, 0.6357], ["N", "4b", 0.2098, 0.8035, 0.0379]], "relaxed_in": "r²SCAN", "starting_structure": "a calculated one from the Alexandria database"}, "ground_state": {"method": "r²SCAN", "program": "dft", "energy_above_hull_meV_per_atom": 67, "magnetic_order": "none"}, "notes_on_the_results": {"notes": ["The second strongest line, at 689 cm⁻¹, is 83% as strong as the strongest, so a small error could make them change places.", "The Born charges, as means over directions and each element's atoms, are 2.35 for Sr, 2.34 for Ca, 3.26 for Mo and −2.57 for N. A line's dipole needn't follow from the mean Born charges, since their principal values run from 1.73 to 2.65 for Ca and from −4.49 to −1.31 for N.", "In this method a strain lowers the structure's energy, so it is mechanically unstable, and these values are for it undistorted."]}, "run_times": {"this_property": ["r²SCAN DFPT Γ-point phonons, permittivity and Born charges with their ground state (16 atoms, 48 k-points, further k-points of its own for the field's response): 64 s on 16 vCPUs (Intel Xeon)."]}}